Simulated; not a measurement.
{"series": "Cl, at the vacancy that O160 leaves in a stack of amorphous HfO₂ on monolayer MoS₂, and in stacks of the same bonding, by the sheet's metal", "what_changes": "the sheet's metal", "about": "These values are gathered from the members' own records, and the series may have further members that aren't given here. A pair of members is compared in the methods that have both. The methods disagree on it if two put it in opposite orders, each by more than any stated margin, and it's otherwise too close to tell if one is within that margin. Signs are counted likewise. A percentage is null where the mean size is within the margin. Agreement between methods doesn't show that they're right.", "quantities": [{"quantity": "the binding energy against the free atoms or radicals, in eV, with the Fermi level at mid-gap in the material that each member names", "methods_and_checks": [{"for": ["Mo: a vacancy of O, with monolayer MoS₂"], "about": "Plane-wave PAW DFT, with waves that fade out about a cutoff of 510 eV and end at 561, the one k-point (¼, ¼, ¼) and 0.01 eV of Gaussian smearing. The meta-GGA r²SCAN and the screened hybrid HSE06 each relaxed all the atoms, at a fixed lattice. In this stack r²SCAN has rVV10 and HSE06 has D3(BJ), and the others have no dispersion. In the model that corrects for periodic images, the sheet has its bulk crystal's permittivities over one layer's spacing, and a further 0.6 Å of vacuum, with smoothed edges, parts it from the insulator on each side. That width was fitted to the far atoms' potentials in 58 charged states of such stacks with glasses, and in five with h-BN. The learned potential PET-MAD proposed the forms. Each defect is in its lowest held charge, and a group such as OH is whole unless a note says otherwise. A layer's band edges are calculated apart, in the same functional on a k-mesh, and lined up by the potential at its inner atoms. They are the bulk material's, and lack a thin layer's confinement, though a monolayer's are those of the lone sheet. A crystal's have r²SCAN's shift from spin–orbit coupling, which nothing else has, and a glass's lie in the tails of its bands. Against 10 measured activation energies of H₂'s reaction with dangling bonds and of the H's loss, with zero-point terms, HSE06 was 0.35 eV off on average (16% of their size). That missed our marks, but beat predicting no change between like cases. The others' mean misses were: HISS 0.36 eV (17%), r²SCAN 0.39 eV (18%). At the Si and Ge of a channel, its barriers counted from H₂ in the gas were on average 0.33 eV too low (21%), and its energies to free an H atom 0.48 eV too high (18%). Some of the measured barriers count from H₂ dissolved in the oxide, which could move that first error by 0.1 eV (6%) either way. Those are all in Si, SiGe, SiC or SiO₂, and no other material's, passivant's or step's energy was checked. r²SCAN's anharmonic X–H stretches were on average 2.6% from 12 measured ones, some of them on free surfaces. That failed our check, as it did no better between like cases than predicting no change. Against 10 measured levels of dangling bonds at Si and SiC under SiO₂, HSE06 was 0.58 eV off on average (28% of the gap). That failed our check, as it did no better between like cases than predicting no change. On Si its +1/0 levels were on average 0.31 eV too low (28%), and its 0/−1 levels 0.13 eV too high (12%). On SiC those of a C adatom over a second-layer C, which may not be the measured centre, were 2.01 eV too high (62%). Against 46 measured levels of main-group defects in bulk crystals, placed in the middle of such stacks' channels, HSE06 gave a value for 43, and was 0.13 eV off on average (7% of the gap). That missed our marks, but beat predicting no change between like cases. Against 24 measured levels of transition metals placed likewise, HSE06 was 0.18 eV off on average (13% of the gap). That passed our check. Against 9 measured levels in insulators, which are less surely assigned, HSE06 gave a value for 7, and was 0.54 eV off on average (8% of the insulator's calculated gap), mostly too low. That missed our marks, but beat predicting no change between like cases. Against 36 measured valence offsets at insulators, HSE06 was 0.73 eV off on average (36% of their size), mostly too low. That missed our marks, but beat predicting no change between like cases. HSE06's isotropic hyperfine couplings were a median of 22% from 9 measured ones. That missed our marks, but beat predicting no change between like cases."}, {"for": ["W: a vacancy of O, with monolayer WS₂"], "about": "Plane-wave PAW DFT, with waves that fade out about a cutoff of 510 eV and end at 561, the one k-point (¼, ¼, ¼) and 0.01 eV of Gaussian smearing. The meta-GGA r²SCAN and the screened hybrid HSE06 each relaxed all the atoms, at a fixed lattice. In this stack r²SCAN has rVV10 and HSE06 has D3(BJ), and the others have no dispersion. In the model that corrects for periodic images, the sheet has its bulk crystal's permittivities over one layer's spacing, and a further 0.6 Å of vacuum, with smoothed edges, parts it from the insulator on each side. That width was fitted to the far atoms' potentials in 58 charged states of such stacks with glasses, and in five with h-BN. The learned potential PET-MAD proposed the forms. Each defect is in its lowest held charge, and a group such as OH is whole unless a note says otherwise. A layer's band edges are calculated apart, in the same functional on a k-mesh, and lined up by the potential at its inner atoms. They are the bulk material's, and lack a thin layer's confinement, though a monolayer's are those of the lone sheet. A crystal's have r²SCAN's shift from spin–orbit coupling, which nothing else has, and a glass's lie in the tails of its bands. Against 10 measured activation energies of H₂'s reaction with dangling bonds and of the H's loss, with zero-point terms, HSE06 was 0.35 eV off on average (16% of their size). That missed our marks, but beat predicting no change between like cases. The others' mean misses were: HISS 0.36 eV (17%), r²SCAN 0.39 eV (18%). At the Si and Ge of a channel, its barriers counted from H₂ in the gas were on average 0.33 eV too low (21%), and its energies to free an H atom 0.48 eV too high (18%). Some of the measured barriers count from H₂ dissolved in the oxide, which could move that first error by 0.1 eV (6%) either way. Those are all in Si, SiGe, SiC or SiO₂, and no other material's, passivant's or step's energy was checked. r²SCAN's anharmonic X–H stretches were on average 2.6% from 12 measured ones, some of them on free surfaces. That failed our check, as it did no better between like cases than predicting no change. Against 10 measured levels of dangling bonds at Si and SiC under SiO₂, HSE06 was 0.58 eV off on average (28% of the gap). That failed our check, as it did no better between like cases than predicting no change. On Si its +1/0 levels were on average 0.31 eV too low (28%), and its 0/−1 levels 0.13 eV too high (12%). On SiC those of a C adatom over a second-layer C, which may not be the measured centre, were 2.01 eV too high (62%). Against 46 measured levels of main-group defects in bulk crystals, placed in the middle of such stacks' channels, HSE06 gave a value for 43, and was 0.13 eV off on average (7% of the gap). That missed our marks, but beat predicting no change between like cases. Against 24 measured levels of transition metals placed likewise, HSE06 was 0.18 eV off on average (13% of the gap). That passed our check. Against 9 measured levels in insulators, which are less surely assigned, HSE06 gave a value for 7, and was 0.54 eV off on average (8% of the insulator's calculated gap), mostly too low. That missed our marks, but beat predicting no change between like cases. Against 36 measured valence offsets at insulators, HSE06 was 0.73 eV off on average (36% of their size), mostly too low. That missed our marks, but beat predicting no change between like cases. HSE06's isotropic hyperfine couplings were a median of 22% from 9 measured ones. That missed our marks, but beat predicting no change between like cases."}], "members": [{"member": "Mo: a vacancy of O, with monolayer MoS₂", "note": "At mid-gap HSE06 has the charge +2 when bare, and +1 with the passivant. Bare: In HSE06's charge +2 every held start rebonded, so that the defect left the site at which it was made, or spread into the glass. A level to a charge that stayed includes that rearrangement, which needn't be undone when the carrier returns. Bare: In HSE06's charge 0 a neighbouring S has moved into the vacant site and left its own, which makes another defect. So a level between such a charge and another joins two different defects. Bare: In HSE06's charge 0 the whole sheet has slid along the film, as only so small a cell allows. That is in its energy.", "HSE06": 2.32, "HISS": 1.67, "r²SCAN": 2.41}, {"member": "W: a vacancy of O, with monolayer WS₂", "note": "At mid-gap HSE06 has the charge +2 when bare, and +1 with the passivant. Bare: In HSE06's charge +2 every held start rebonded, so that the defect left the site at which it was made, or spread into the glass. A level to a charge that stayed includes that rearrangement, which needn't be undone when the carrier returns.", "HSE06": 2.73, "HISS": 2.12, "r²SCAN": 2.77}], "agreement": {"margin": 0.05, "all methods": {"on_each_member's_sign": {"agree": 2, "disagree": 0}, "on_each_pair's_order": {"agree": 1, "disagree": 0}}, "HISS against HSE06": {"on_each_member's_sign": {"agree": 2, "disagree": 0}, "on_each_pair's_order": {"agree": 1, "disagree": 0}, "mean_difference": -0.63, "mean_absolute_difference_as_percent_of_the_mean_size": 25.0, "mean_absolute_difference_in_changes_between_members_as_percent_of_their_mean_size": 9.8}, "r²SCAN against HSE06": {"on_each_member's_sign": {"agree": 2, "disagree": 0}, "on_each_pair's_order": {"agree": 1, "disagree": 0}, "mean_difference": 0.065, "mean_absolute_difference_as_percent_of_the_mean_size": 2.6, "mean_absolute_difference_in_changes_between_members_as_percent_of_their_mean_size": 12.2}}}, {"quantity": "the energy that passivation takes up, in eV, with atoms exchanged with their elements and the Fermi level at mid-gap in the material that each member names", "methods_and_checks": [{"for": ["Mo: a vacancy of O, with monolayer MoS₂"], "about": "Plane-wave PAW DFT, with waves that fade out about a cutoff of 510 eV and end at 561, the one k-point (¼, ¼, ¼) and 0.01 eV of Gaussian smearing. The meta-GGA r²SCAN and the screened hybrid HSE06 each relaxed all the atoms, at a fixed lattice. In this stack r²SCAN has rVV10 and HSE06 has D3(BJ), and the others have no dispersion. In the model that corrects for periodic images, the sheet has its bulk crystal's permittivities over one layer's spacing, and a further 0.6 Å of vacuum, with smoothed edges, parts it from the insulator on each side. That width was fitted to the far atoms' potentials in 58 charged states of such stacks with glasses, and in five with h-BN. The learned potential PET-MAD proposed the forms. Each defect is in its lowest held charge, and a group such as OH is whole unless a note says otherwise. A layer's band edges are calculated apart, in the same functional on a k-mesh, and lined up by the potential at its inner atoms. They are the bulk material's, and lack a thin layer's confinement, though a monolayer's are those of the lone sheet. A crystal's have r²SCAN's shift from spin–orbit coupling, which nothing else has, and a glass's lie in the tails of its bands. Against 10 measured activation energies of H₂'s reaction with dangling bonds and of the H's loss, with zero-point terms, HSE06 was 0.35 eV off on average (16% of their size). That missed our marks, but beat predicting no change between like cases. The others' mean misses were: HISS 0.36 eV (17%), r²SCAN 0.39 eV (18%). At the Si and Ge of a channel, its barriers counted from H₂ in the gas were on average 0.33 eV too low (21%), and its energies to free an H atom 0.48 eV too high (18%). Some of the measured barriers count from H₂ dissolved in the oxide, which could move that first error by 0.1 eV (6%) either way. Those are all in Si, SiGe, SiC or SiO₂, and no other material's, passivant's or step's energy was checked. r²SCAN's anharmonic X–H stretches were on average 2.6% from 12 measured ones, some of them on free surfaces. That failed our check, as it did no better between like cases than predicting no change. Against 10 measured levels of dangling bonds at Si and SiC under SiO₂, HSE06 was 0.58 eV off on average (28% of the gap). That failed our check, as it did no better between like cases than predicting no change. On Si its +1/0 levels were on average 0.31 eV too low (28%), and its 0/−1 levels 0.13 eV too high (12%). On SiC those of a C adatom over a second-layer C, which may not be the measured centre, were 2.01 eV too high (62%). Against 46 measured levels of main-group defects in bulk crystals, placed in the middle of such stacks' channels, HSE06 gave a value for 43, and was 0.13 eV off on average (7% of the gap). That missed our marks, but beat predicting no change between like cases. Against 24 measured levels of transition metals placed likewise, HSE06 was 0.18 eV off on average (13% of the gap). That passed our check. Against 9 measured levels in insulators, which are less surely assigned, HSE06 gave a value for 7, and was 0.54 eV off on average (8% of the insulator's calculated gap), mostly too low. That missed our marks, but beat predicting no change between like cases. Against 36 measured valence offsets at insulators, HSE06 was 0.73 eV off on average (36% of their size), mostly too low. That missed our marks, but beat predicting no change between like cases. HSE06's isotropic hyperfine couplings were a median of 22% from 9 measured ones. That missed our marks, but beat predicting no change between like cases."}, {"for": ["W: a vacancy of O, with monolayer WS₂"], "about": "Plane-wave PAW DFT, with waves that fade out about a cutoff of 510 eV and end at 561, the one k-point (¼, ¼, ¼) and 0.01 eV of Gaussian smearing. The meta-GGA r²SCAN and the screened hybrid HSE06 each relaxed all the atoms, at a fixed lattice. In this stack r²SCAN has rVV10 and HSE06 has D3(BJ), and the others have no dispersion. In the model that corrects for periodic images, the sheet has its bulk crystal's permittivities over one layer's spacing, and a further 0.6 Å of vacuum, with smoothed edges, parts it from the insulator on each side. That width was fitted to the far atoms' potentials in 58 charged states of such stacks with glasses, and in five with h-BN. The learned potential PET-MAD proposed the forms. Each defect is in its lowest held charge, and a group such as OH is whole unless a note says otherwise. A layer's band edges are calculated apart, in the same functional on a k-mesh, and lined up by the potential at its inner atoms. They are the bulk material's, and lack a thin layer's confinement, though a monolayer's are those of the lone sheet. A crystal's have r²SCAN's shift from spin–orbit coupling, which nothing else has, and a glass's lie in the tails of its bands. Against 10 measured activation energies of H₂'s reaction with dangling bonds and of the H's loss, with zero-point terms, HSE06 was 0.35 eV off on average (16% of their size). That missed our marks, but beat predicting no change between like cases. The others' mean misses were: HISS 0.36 eV (17%), r²SCAN 0.39 eV (18%). At the Si and Ge of a channel, its barriers counted from H₂ in the gas were on average 0.33 eV too low (21%), and its energies to free an H atom 0.48 eV too high (18%). Some of the measured barriers count from H₂ dissolved in the oxide, which could move that first error by 0.1 eV (6%) either way. Those are all in Si, SiGe, SiC or SiO₂, and no other material's, passivant's or step's energy was checked. r²SCAN's anharmonic X–H stretches were on average 2.6% from 12 measured ones, some of them on free surfaces. That failed our check, as it did no better between like cases than predicting no change. Against 10 measured levels of dangling bonds at Si and SiC under SiO₂, HSE06 was 0.58 eV off on average (28% of the gap). That failed our check, as it did no better between like cases than predicting no change. On Si its +1/0 levels were on average 0.31 eV too low (28%), and its 0/−1 levels 0.13 eV too high (12%). On SiC those of a C adatom over a second-layer C, which may not be the measured centre, were 2.01 eV too high (62%). Against 46 measured levels of main-group defects in bulk crystals, placed in the middle of such stacks' channels, HSE06 gave a value for 43, and was 0.13 eV off on average (7% of the gap). That missed our marks, but beat predicting no change between like cases. Against 24 measured levels of transition metals placed likewise, HSE06 was 0.18 eV off on average (13% of the gap). That passed our check. Against 9 measured levels in insulators, which are less surely assigned, HSE06 gave a value for 7, and was 0.54 eV off on average (8% of the insulator's calculated gap), mostly too low. That missed our marks, but beat predicting no change between like cases. Against 36 measured valence offsets at insulators, HSE06 was 0.73 eV off on average (36% of their size), mostly too low. That missed our marks, but beat predicting no change between like cases. HSE06's isotropic hyperfine couplings were a median of 22% from 9 measured ones. That missed our marks, but beat predicting no change between like cases."}], "members": [{"member": "Mo: a vacancy of O, with monolayer MoS₂", "note": "At mid-gap HSE06 has the charge +2 when bare, and +1 with the passivant. Bare: In HSE06's charge +2 every held start rebonded, so that the defect left the site at which it was made, or spread into the glass. A level to a charge that stayed includes that rearrangement, which needn't be undone when the carrier returns. Bare: In HSE06's charge 0 a neighbouring S has moved into the vacant site and left its own, which makes another defect. So a level between such a charge and another joins two different defects. Bare: In HSE06's charge 0 the whole sheet has slid along the film, as only so small a cell allows. That is in its energy.", "HSE06": -1.0, "HISS": -0.46, "r²SCAN": -1.1}, {"member": "W: a vacancy of O, with monolayer WS₂", "note": "At mid-gap HSE06 has the charge +2 when bare, and +1 with the passivant. Bare: In HSE06's charge +2 every held start rebonded, so that the defect left the site at which it was made, or spread into the glass. A level to a charge that stayed includes that rearrangement, which needn't be undone when the carrier returns.", "HSE06": -1.41, "HISS": -0.91, "r²SCAN": -1.46}], "agreement": {"margin": 0.05, "all methods": {"on_each_member's_sign": {"agree": 2, "disagree": 0}, "on_each_pair's_order": {"agree": 1, "disagree": 0}}, "HISS against HSE06": {"on_each_member's_sign": {"agree": 2, "disagree": 0}, "on_each_pair's_order": {"agree": 1, "disagree": 0}, "mean_difference": 0.52, "mean_absolute_difference_as_percent_of_the_mean_size": 43.2, "mean_absolute_difference_in_changes_between_members_as_percent_of_their_mean_size": 9.8}, "r²SCAN against HSE06": {"on_each_member's_sign": {"agree": 2, "disagree": 0}, "on_each_pair's_order": {"agree": 1, "disagree": 0}, "mean_difference": -0.075, "mean_absolute_difference_as_percent_of_the_mean_size": 6.2, "mean_absolute_difference_in_changes_between_members_as_percent_of_their_mean_size": 12.2}}}]}